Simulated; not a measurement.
{"formula": "Y6Ir2O", "space_group": "P2_1/c", "property": "orbital make-up of the electronic states", "method": {"name": "r²SCAN, with Löwdin's projections of the states", "program": "our DFT code", "known_error": "In our tests on 61 crystals, our DFT code and VASP agreed within 0.05 eV on a centre and 1 point on a share nine times in ten, but another choice of orbitals often changes a share by 10 to 60% of itself, and typically moves a centre by 0.1 eV, or by 0.3 for an early metal's d and 0.7 for a metal's p."}, "notes": ["Our DFT code projects the states on free atoms' orbitals, made orthogonal by Löwdin's method, and our own script averages over energy, so counts and shares are approximate.", "A shell's centre is the mean energy of the middle 80% of its filled states, over all its element's atoms, and its marks are the means around their 10% and 90% points. Its count includes its share of the bonds, so a formally empty shell has one too.", "What a shell has below the lowest energy that is counted, as in the 2s bands of N, O and F, is left out, so its count can be short.", "Energies are from the Fermi level, and states are counted down to −12 eV. A shell may have gaps between its marks, so its centre is a mean and needn't be a level. Weight in a distant band can pull a mark far out, and the centre too.", "Densities of states are of both spins, and are converged to about 5%, except beside narrow peaks and in dips. Those at the Fermi level are averaged over about 0.1 eV, so beside a steep edge they take in its tail.", "The rest of the states lies in shells that aren't named, such as most elements' outer s, or in no orbital, as between the atoms. Most metals' empty p shells aren't projected on, so their neighbours' counts and shares take in part of that weight.", "The d shell of Y is wide enough to take in part of the neighbours' states, so its weight in the filled states and at the Fermi level can be too high.", "These states are calculated without spin–orbit coupling, which would split Ir 5d."], "caution": "The crystal's structure or ground state is in some doubt; see the notes after the results.", "values": {"filled_shells": {"Y 4d": {"electrons_per_atom": 1.9, "centre_eV": -2.03, "lower_mark_eV": -4.7, "upper_mark_eV": -0.2}, "Ir 5d": {"electrons_per_atom": 8.1, "centre_eV": -2.81, "lower_mark_eV": -3.3, "upper_mark_eV": -2.1}, "O 2p": {"electrons_per_atom": 4.9, "centre_eV": -5.8, "lower_mark_eV": -5.9, "upper_mark_eV": -4.6}}, "states_at_the_fermi_level_per_eV_per_atom": 0.76, "mean_states_per_eV_per_atom_in_ranges_from_the_fermi_level": {"−1.5 to 0 eV": 0.56, "−0.3 to 0 eV": 0.73, "0 to 0.3 eV": 0.88, "0 to 1.5 eV": 0.84}, "shares_at_the_fermi_level_percent": {"Y 4d": 76, "Ir 5d": 8, "O 2p": 1, "the rest": 16}, "states_at_the_fermi_level_per_eV_per_atom_of_its_element": {"Y 4d": 0.87, "Ir 5d": 0.26, "O 2p": 0.041}}, "structure": {"cell": {"a": 6.406, "b": 7.088, "c": 11.202, "beta": 123.46}, "sites": [["Y", "4e", 0.1252, 0.0385, 0.2447], ["Y", "4e", 0.2386, 0.6832, 0.0627], ["Y", "4e", 0.372, 0.172, 0.0596], ["Ir", "4e", 0.2936, 0.104, 0.7548], ["O", "2a", 0, 0, 0]], "relaxed_in": "r²SCAN", "starting_structure": "a calculated one from the Alexandria database"}, "ground_state": {"method": "r²SCAN", "program": "our DFT code", "energy_above_hull_meV_per_atom": 28, "magnetic_order": "ferromagnetic", "kind_of_order_is_decided_in_this_method": false}, "notes_on_the_results": {"notes": ["Within 1.5 eV of the Fermi level the density of states, per eV and atom and averaged over about 0.1 eV, is highest (1.06) at the upper end of that range. Within 1.5 eV of the Fermi level it is lowest (0.42) at −0.75 eV.", "The remaining notes are on the crystal's structure and ground state.", "The magnetic order is undecided, since a rougher run with opposed spins, which are slight within the atomic spheres, ended near or below parallel spins and wasn't followed up. DFT often gives a metal weak moments that the real one lacks, so this one's may not be real."]}, "run_times": {"this_property": ["Our DFT code, r²SCAN single point with density of states, 2 runs (18 atoms, 700-point k-mesh for the density of states, spin-polarised): 3.2 min (120 k-points) and 5.7 min (432 k-points) on 16 vCPUs (AMD EPYC)."]}}